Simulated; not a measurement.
{"formula": "Na4FePtO6", "space_group": "C2", "property": "relaxed structure and formation energy", "method": {"name": "r²SCAN+U (U = 2.5 eV on Fe)", "program": "our DFT code", "known_error": "On oxides and halides with a U in our tests, it missed measured formation enthalpies by 0.03 eV per atom and volumes by 1% on average. Its competing phases and elements may have used any of our builds. Put on one zero, their energies agreed within 0.13 meV per atom in nine of ten, but about one magnetic run in fifty ended in another state."}, "notes": ["The values with spin–orbit coupling rest on a further run, with no atom moved and the spins started along c. All the others leave it out. In our tests on six compounds, our DFT code and VASP differed by 0.01 eV per atom on average in the coupling's effect on the formation energy.", "The hull is built from a list of measured and predicted phases of these elements, in the same method. Most of those were relaxed by a learned potential and then loosely by DFT, which in a few left the potential's cell as it was.", "The energies of the metals with a U, and of O₂, F₂ and Cl₂, each have a shift that is fitted to measured formation enthalpies.", "The states at the Fermi level are averaged over about 0.1 eV.", "A label such as Na1 counts that element's sites, in the structure's order.", "The formation energy is relative to bcc Na, Fe's fitted energy, fcc Pt and O₂'s fitted energy.", "Our list of phases has no other structure of this formula, so none was compared.", "r²SCAN+U can choose the wrong magnetic order, or give one to a crystal that really has none."], "caution": "Some of these results are doubtful; see the notes after them.", "values": {"formation_energy_eV_per_atom": -1.516, "energy_above_hull_meV_per_atom": 16, "band_gap_eV": 0.0, "states_at_fermi_level_per_eV_per_atom": 0.49, "unenhanced_sommerfeld_coefficient_mJ_per_K2_per_mol_of_atoms": 1.17, "density_g_per_cm3": 5.49, "volume_Å3_per_atom": 11.07, "magnetic_order": "ferrimagnetic", "kind_of_order_is_decided_in_this_method": false, "net_moment_μB_per_formula_unit": 4.0, "formation_energy_with_spin_orbit_eV_per_atom": -1.531, "band_gap_with_spin_orbit_eV": 0.0, "states_at_fermi_level_with_spin_orbit_per_eV_per_atom": 0.44, "dimensions_of_bonding": 3, "is_polar": true, "nearest_neighbours_Å": {"Pt–O": 2.02, "Fe–O": 2.04, "Na–O": 2.25}, "neighbours": {"Na1, Na2 and Na3": "6 O at 2.25 to 2.48 Å [NaO₆ octahedron, angles 76 to 104°]", "Na4": "6 O at 2.26 Å [NaO₆ octahedron, angles 81 to 99°]", "Fe": "6 O (2 at 2.04 and 4 at 2.05 Å) [FeO₆ octahedron, angles 80 to 94°]", "Pt": "6 O (4 at 2.02 and 2 at 2.03 Å) [PtO₆ octahedron, angles 81 to 94°]", "O1, O2 and O3": "1 Pt at 2.02 to 2.03 Å, 1 Fe at 2.04 to 2.05 Å and 4 Na at 2.25 to 2.48 Å"}, "shortest_distances_of_other_pairs_Å": {"Na–Na": 2.95, "Na–Pt": 3.1, "Fe–Pt": 3.1, "Na–Fe": 3.1}, "lowest_mixture_of_other_formulas": [{"formula": "Na2FeO3", "space_group": "C2/c", "share_of_atoms": 0.5, "formation_energy_eV_per_atom": -1.655, "structure_is_from": "our own calculations"}, {"formula": "Na2PtO3", "space_group": "Fddd", "share_of_atoms": 0.5, "formation_energy_eV_per_atom": -1.409, "structure_is_from": "the Materials Project"}], "energy_above_that_mixture_meV_per_atom": 16}, "structure": {"cell": {"a": 5.384, "b": 9.32, "c": 5.604, "beta": 109.09}, "sites": [["Na", "2a", 0, 0, 0], ["Na", "2a", 0, 0.3163, 0], ["Na", "2a", 0, 0.6588, 0], ["Na", "2b", 0, 0.1578, 0.5], ["Fe", "2b", 0, 0.4909, 0.5], ["Pt", "2b", 0, 0.8253, 0.5], ["O", "4c", 0.2034, 0.6597, 0.708], ["O", "4c", 0.2485, 0.4731, 0.2914], ["O", "4c", 0.2433, 0.8413, 0.2931]], "relaxed_in": "r²SCAN+U (U = 2.5 eV on Fe)", "before_relaxation": {"source": "a guess, made by putting other elements into another crystal's structure, and relaxing or resizing it with learned potentials", "space_group": "C2", "cell": {"a": 5.305, "b": 9.211, "c": 5.577, "beta": 108.9}, "sites": [["Na", "2a", 0, 0, 0], ["Na", "2a", 0, 0.3155, 0], ["Na", "2a", 0, 0.6593, 0], ["Na", "2b", 0, 0.1578, 0.5], ["Fe", "2b", 0, 0.4887, 0.5], ["Pt", "2b", 0, 0.8236, 0.5], ["O", "4c", 0.2056, 0.654, 0.7087], ["O", "4c", 0.2263, 0.4764, 0.3018], ["O", "4c", 0.249, 0.8423, 0.2884]]}}, "notes_on_the_results": {"notes": ["DFT reaches this structure both by itself and after a learned potential has taken the relaxation's first steps. No distortion of lower symmetry was looked for, except any that an order of spins or orbitals brings, so the crystal may be unstable against one.", "Through their 6 O, Na1 to Na3 each share edges with 8 Na, 2 Fe and 2 Pt, and corners with 2 Na (Na–O–Na 166°), 2 Fe and 2 Pt. Through its 6 O, Na4 shares edges with 6 Na, 3 Fe and 3 Pt, and corners with 6 Na (Na–O–Na 166°). Through its 6 O, Fe shares edges with 9 Na and 3 Pt, and corners with 6 Na. Through its 6 O, Pt shares edges with 9 Na and 3 Fe, and corners with 6 Na.", "The magnetic order is undecided, since the lowest states are too close to rank with confidence.", "Occupations of the d shells' natural orbitals, out of 1 for each spin, with U = 2.5 eV on Fe: Fe, majority 1.00 × 3, 0.97 × 2 and minority 0.27 × 2, 0.10 × 2, 0.08.", "The electrons with a U may settle in several states, and this is the lowest that a search found in this cell.", "Its Fermi level lies about 0.2 eV below a gap of about 2.0 eV, with 1 hole between them for every 12 atoms.", "The crystal comes out as a metal with its U, which suits insulators: a U favours moments, and an order of charges or orbitals that would open a gap can be missed."]}, "run_times": {"relaxation_and_ground_state": ["The learned potential PET-OMat, first guess at the structure, which DFT may not use (12 atoms): 8 s on 4 vCPUs (Intel Xeon).", "Our DFT code, r²SCAN+U single point, 8 runs (12 atoms): from 13 s (36 k-points, spin-polarised, light settings) to 40 s (84 k-points, spin-polarised) on 4 vCPUs (Intel Xeon), summing to 3.2 min.", "Our DFT code, r²SCAN+U single point, 18 runs (spin-polarised): from 9 s (12 atoms, 6×6×6 k-mesh, light settings) to 2.7 min (24 atoms, 108 k-points, light settings) on 16 vCPUs, summing to 12 min.", "Our DFT code, r²SCAN+U search for the lowest filling of the orbitals, 3 runs (12 atoms, 3×3×3 k-mesh, spin-polarised, light settings): 20 to 23 s each on 4 vCPUs (Intel Xeon), summing to 63 s.", "Our DFT code, r²SCAN+U relaxation, 5 runs (spin-polarised): from 18 s (12 atoms, 5×5×5 k-mesh, 9 steps) to 90 s (24 atoms, 144 k-points, 6 steps) on 16 vCPUs, summing to 3.7 min.", "Our DFT code, r²SCAN+U single point with band energies, 2 runs (12 atoms, 756 k-points, spin-polarised): 36 s (bands at 452 k-points) and 44 s (bands at 44 k-points) on 16 vCPUs.", "Our DFT code, r²SCAN+U single point with density of states (12 atoms, 180 k-points, 1,440-point k-mesh for the density of states, spin-polarised): 33 s on 16 vCPUs (Intel Xeon).", "Our DFT code, r²SCAN+U+SOC single point with density of states (12 atoms, 180 k-points, 1,440-point k-mesh for the density of states): 3.0 min on 16 vCPUs (Intel Xeon).", "Together these used 5.7 vCPU-hours."]}}